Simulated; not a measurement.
{"material": "amorphous SiO₂/largely crystalline HfO₂ with an oxide layer of 50% La and 50% Pm", "family": "dipole layers between amorphous silica and largely crystalline hafnia", "design": {"dopant": "La", "codopant": "Pm", "share": 50}, "added_cations_1e14_per_cm2": {"La": 3.63, "Pm": 3.63}, "method": "Learned potentials made this structure. NEP89 quenched the two films, and PET-MAD relaxed them, and then, with every mass set to 25 u, melted the middle of the stack at 5000 K, held it at 3200 K for 4.5 ps, cooled it to 1400 K in 9 ps and then to 100 K, and relaxed it. r²SCAN in our DFT code at 500 eV (PAW, Γ point, dipole correction) then relaxed it for up to 12 steps, towards 0.12 eV/Å. Atoms tagged 0 stayed where the potentials put them, and those tagged 2 moved as one body. The undoped stacks' and crystalline oxides' values were calculated beforehand in our DFT code, with the same PAW files. A threshold shift is the vacuum step of a blank, which is the same stack with a layer of HfO₂, less this stack's. The learned potential is poor for open 4f shells, so it melted La in place of Pm, and only the DFT relaxation tells the two apart. There Pm is trivalent, with its 4f electrons held in the core, so their levels are left out of the gap.", "check_against_measurements": "This method missed its check: for six elements, differences between mean shifts were 0.32 V off, where 0.25 was allowed and predicting no change gives 0.44. That supports a large change's direction, and not its size. The other quantities are unchecked. No measured shift was compared for Pm.", "limits": "There is no silicon channel, gate metal or fixed charge, and the layer was put at the interface by hand. The potentials have no explicit long-range electrostatics. PET-MAD's energies favour large dipoles more than r²SCAN's do, so it probably exaggerates differences between layers. The slab's free faces can set its gap. The melt's height is fixed by an assumed volume for each oxide, which the added thickness mostly repeats.", "note": "This is one small glass. Its step scatters from glass to glass by 0.6 to 1.2 V, depending on the layer, so only the mean of many is a prediction. A state's shares are as our DFT code divides it among the atoms, and another division would give other shares.", "caution": "Some of these results are doubtful; see the notes after them.", "zero_of_the_shifts": "The blank only adds HfO₂ to HfO₂, which should shift nothing, yet its vacuum step lies 0.26 ± 0.05 V from that of the stack with no layer, for an unknown cause. So the zero of these shifts is unsure by about that much, and those from the blank were mostly more negative than the measured ones.", "threshold_shift_of_all_cells_V": {"mean": -0.675, "standard_error": 0.064, "cells": 128, "mean_from_the_stack_with_no_layer": -0.411}, "r2SCAN": {"vacuum_step_hafnia_less_silica_eV": -1.752, "slab_gap_eV": 3.903, "highest_filled_state_shares": {"Si": 0.0, "O": 0.95, "Hf": 0.03, "La": 0.01, "Pm": 0.0}, "lowest_empty_state_shares": {"Si": 0.0, "O": 0.42, "Hf": 0.57, "La": 0.0, "Pm": 0.0}, "threshold_shift_V": 0.272, "largest_force_left_eV_per_angstrom": 0.098, "dopants": {"La": {"effective_coordination_number": 5.43, "oxygen_bond_angstrom": 2.428, "share_of_its_oxygens_on_Si": 0.42, "share_of_its_oxygens_on_Hf": 0.58}, "Pm": {"effective_coordination_number": 5.73, "oxygen_bond_angstrom": 2.39, "share_of_its_oxygens_on_Si": 0.64, "share_of_its_oxygens_on_Hf": 0.45}}, "Si_O_Si_bridges": 40, "oxygens_on_one_Si": 16, "O_O_bonds": 0}, "structure_from_the_learned_potentials": {"cell_angstrom": [10.5, 10.5, 29.0], "elements": "Si O Si O O O O O O Si O O Si O O O Si O O O Si O O O Si O O O O O Si O Si Si Si Si Si Si O O O O O Si Si O O O Si O O Si O Si Si O O Si O Si O O O O Si O O O O O Si O O Hf O O O O O O O O Hf Hf O Hf O O Hf O O O O O O O O O Hf Hf Hf Hf Hf Hf Hf O Hf O O O O O Hf Hf Hf Hf O O O Hf O O O Hf O O O Hf O O O O O Hf Hf O O O O Hf O Hf O O La O O La O O O O Pm O O O Pm O Pm La Pm O O La", "tags": "00101001100001000111111100000101000011100011011011010110011001000110111021122122111211212121211222121211122111121121221122221122221212211212122111111111111111111111", "positions_angstrom": [[4.132, 8.754, 5.838], [2.688, 8.373, 5.136], [2.374, 9.306, 13.634], [7.721, 10.191, 6.199], [7.506, 6.28, 12.393], [3.812, 10.216, 6.445], [1.936, 1.716, 5.956], [7.918, 2.241, 13.099], [3.075, 8.769, 12.241], [5.612, 3.394, 6.549], [0.353, 2.418, 8.046], [10.269, 0.332, 6.552], [8.254, 7.881, 8.373], [9.52, 2.669, 10.234], [8.756, 3.938, 7.808], [3.432, 5.638, 8.256], [9.342, 2.672, 8.639], [1.608, 1.998, 10.462], [0.561, 4.46, 11.196], [6.529, 2.351, 10.677], [3.798, 9.06, 10.836], [5.555, 4.79, 10.595], [6.397, 0.333, 12.512], [1.401, 6.42, 9.902], [0.407, 1.832, 6.508], [3.043, 1.366, 8.225], [9.001, 9.326, 8.356], [4.945, 4.82, 6.126], [0.233, 7.231, 5.457], [1.807, 6.22, 12.619], [9.237, 6.753, 5.896], [3.428, 7.974, 9.696], [8.638, 3.799, 6.181], [2.546, 6.866, 8.881], [3.883, 5.871, 6.701], [1.753, 7.31, 5.983], [0.83, 6.052, 11.373], [0.308, 3.039, 14.058], [0.154, 2.31, 12.565], [9.83, 2.774, 5.68], [2.514, 5.866, 5.806], [5.71, 3.415, 8.154], [5.393, 2.89, 13.065], [6.523, 1.995, 12.292], [7.04, 8.724, 5.98], [1.794, 2.321, 17.044], [4.049, 2.716, 10.151], [8.46, 1.379, 8.161], [5.505, 3.384, 9.829], [9.928, 4.351, 14.37], [4.424, 7.41, 6.726], [8.359, 7.229, 11.432], [5.634, 8.903, 5.175], [7.713, 10.102, 16.354], [0.409, 2.892, 11.064], [9.16, 6.843, 7.519], [8.917, 5.226, 5.468], [3.032, 1.531, 9.817], [8.008, 7.298, 9.847], [3.354, 1.25, 6.657], [6.888, 8.104, 7.501], [2.522, 8.119, 14.772], [7.098, 3.296, 5.884], [4.581, 2.198, 6.145], [8.854, 0.055, 7.311], [3.457, 0.092, 10.423], [7.963, 8.789, 11.993], [1.863, 7.658, 7.603], [5.36, 8.186, 19.621], [6.742, 6.345, 17.45], [6.338, 9.201, 12.369], [8.114, 7.74, 5.233], [9.191, 1.602, 23.81], [1.665, 10.212, 19.408], [2.442, 5.444, 20.21], [6.382, 1.6, 23.86], [9.192, 5.104, 23.808], [8.524, 9.758, 14.983], [1.452, 3.351, 22.048], [3.947, 8.601, 23.811], [5.302, 5.693, 19.85], [4.476, 0.925, 16.561], [5.806, 1.818, 17.675], [10.486, 10.349, 23.437], [8.894, 9.816, 17.53], [5.766, 3.765, 19.96], [3.942, 1.607, 23.806], [1.831, 3.442, 14.26], [7.82, 1.602, 22.337], [3.613, 10.047, 18.613], [3.983, 6.85, 21.851], [0.852, 9.72, 13.318], [9.198, 8.603, 23.811], [7.076, 3.309, 18.514], [0.026, 4.547, 19.632], [3.939, 5.104, 23.812], [6.381, 5.1, 23.861], [3.977, 3.358, 21.851], [0.155, 1.377, 16.989], [5.236, 6.851, 23.437], [5.146, 5.191, 16.63], [2.571, 5.102, 22.335], [8.972, 3.244, 19.356], [7.049, 6.838, 19.34], [3.674, 6.952, 19.459], [6.702, 3.352, 22.047], [10.489, 6.851, 23.432], [2.367, 1.415, 20.249], [7.803, 8.618, 20.259], [8.09, 1.638, 20.292], [6.525, 5.379, 14.931], [9.228, 3.35, 21.853], [0.287, 6.465, 19.984], [5.073, 10.193, 19.9], [7.819, 5.102, 22.337], [10.378, 8.19, 17.545], [9.231, 10.35, 21.853], [1.133, 5.102, 23.858], [7.717, 4.956, 20.222], [8.722, 10.298, 19.619], [1.132, 1.6, 23.864], [6.388, 8.603, 23.862], [6.706, 10.35, 22.045], [5.232, 3.352, 23.435], [10.454, 9.08, 19.659], [10.046, 7.259, 15.867], [6.707, 6.853, 22.05], [5.239, 10.35, 23.435], [1.455, 10.352, 22.049], [3.982, 10.348, 21.854], [5.122, 1.815, 19.739], [9.232, 6.853, 21.85], [4.481, 3.818, 18.248], [2.574, 8.602, 22.337], [2.568, 1.602, 22.338], [9.439, 2.966, 17.415], [1.33, 7.062, 18.394], [1.458, 6.853, 22.043], [2.549, 8.527, 20.291], [10.482, 3.35, 23.437], [3.962, 6.734, 17.494], [7.824, 8.602, 22.338], [1.139, 8.6, 23.86], [9.199, 6.931, 18.779], [5.35, 5.456, 12.747], [3.836, 5.105, 15.128], [5.406, 8.871, 11.079], [7.719, 7.307, 15.045], [6.662, 0.096, 18.732], [5.941, 8.315, 13.642], [7.379, 1.183, 16.403], [10.208, 1.78, 14.97], [9.386, 0.174, 13.088], [5.721, 3.227, 16.133], [10.385, 1.229, 19.09], [9.949, 6.922, 11.608], [4.076, 9.185, 16.301], [3.247, 0.013, 14.312], [1.577, 5.946, 14.845], [2.232, 3.346, 19.071], [7.905, 3.323, 15.252], [1.111, 9.95, 17.389], [6.517, 9.026, 16.389], [3.773, 2.314, 14.846]]}, "structure_after_r2SCAN": {"cell_angstrom": [10.5, 10.5, 29.0], "elements": "Si O Si O O O O O O Si O O Si O O O Si O O O Si O O O Si O O O O O Si O Si Si Si Si Si Si O O O O O Si Si O O O Si O O Si O Si Si O O Si O Si O O O O Si O O O O O Si O O Hf O O O O O O O O Hf Hf O Hf O O Hf O O O O O O O O O Hf Hf Hf Hf Hf Hf Hf O Hf O O O O O Hf Hf Hf Hf O O O Hf O O O Hf O O O Hf O O O O O Hf Hf O O O O Hf O Hf O O La O O La O O O O Pm O O O Pm O Pm La Pm O O La", "tags": "00101001100001000111111100000101000011100011011011010110011001000110111021122122111211212121211222121211122111121121221122221122221212211212122111111111111111111111", "positions_angstrom": [[4.132, 8.754, 5.838], [2.688, 8.373, 5.136], [2.405, 9.242, 13.515], [7.721, 10.191, 6.199], [7.524, 6.38, 12.375], [3.812, 10.216, 6.445], [1.936, 1.716, 5.956], [8.018, 2.241, 13.012], [3.068, 8.644, 12.133], [5.612, 3.394, 6.549], [0.353, 2.418, 8.046], [10.269, 0.332, 6.552], [8.254, 7.881, 8.373], [9.532, 2.638, 10.224], [8.756, 3.938, 7.808], [3.432, 5.638, 8.256], [9.342, 2.672, 8.639], [1.663, 2.048, 10.399], [0.518, 4.494, 11.087], [6.65, 2.38, 10.59], [3.837, 9.03, 10.784], [5.566, 4.793, 10.531], [6.42, 0.389, 12.436], [1.388, 6.479, 9.889], [0.407, 1.832, 6.508], [3.043, 1.366, 8.225], [9.001, 9.326, 8.356], [4.945, 4.82, 6.126], [0.233, 7.231, 5.457], [1.807, 6.177, 12.561], [9.237, 6.753, 5.896], [3.495, 7.963, 9.623], [8.638, 3.799, 6.181], [2.546, 6.866, 8.881], [3.883, 5.871, 6.701], [1.753, 7.31, 5.983], [0.811, 6.07, 11.335], [0.421, 3.057, 13.923], [0.236, 2.31, 12.459], [9.83, 2.774, 5.68], [2.514, 5.866, 5.806], [5.71, 3.415, 8.154], [5.462, 2.912, 12.912], [6.623, 2.025, 12.2], [7.04, 8.724, 5.98], [2.043, 2.261, 16.732], [4.137, 2.649, 10.17], [8.46, 1.379, 8.161], [5.553, 3.373, 9.806], [10.038, 4.359, 14.26], [4.424, 7.41, 6.726], [8.378, 7.303, 11.403], [5.634, 8.903, 5.175], [7.96, 10.06, 16.079], [0.449, 2.921, 10.975], [9.16, 6.843, 7.519], [8.917, 5.226, 5.468], [3.08, 1.514, 9.81], [7.996, 7.307, 9.838], [3.354, 1.25, 6.657], [6.888, 8.104, 7.501], [2.589, 8.078, 14.672], [7.098, 3.296, 5.884], [4.581, 2.198, 6.145], [8.854, 0.055, 7.311], [3.455, 0.065, 10.417], [7.996, 8.864, 11.956], [1.863, 7.658, 7.603], [5.685, 8.132, 19.346], [7.035, 6.271, 17.14], [6.364, 9.264, 12.349], [8.114, 7.74, 5.233], [9.484, 1.563, 23.437], [2.001, 10.147, 19.022], [2.726, 5.44, 19.831], [6.675, 1.56, 23.487], [9.485, 5.065, 23.435], [8.696, 9.684, 14.682], [1.745, 3.311, 21.676], [4.24, 8.561, 23.438], [5.587, 5.65, 19.472], [4.756, 0.781, 16.237], [6.033, 1.743, 17.333], [10.779, 10.31, 23.064], [9.228, 9.866, 17.177], [6.005, 3.717, 19.604], [4.235, 1.568, 23.433], [1.944, 3.462, 14.123], [8.113, 1.562, 21.964], [3.94, 9.877, 18.247], [4.276, 6.81, 21.478], [0.905, 9.719, 13.196], [9.491, 8.563, 23.438], [7.302, 3.274, 18.148], [0.283, 4.557, 19.277], [4.232, 5.065, 23.439], [6.674, 5.061, 23.489], [4.27, 3.318, 21.478], [0.39, 1.317, 16.714], [5.529, 6.812, 23.064], [5.381, 5.139, 16.339], [2.864, 5.063, 21.962], [9.217, 3.25, 19.009], [7.364, 6.804, 18.995], [4.0, 6.946, 19.076], [6.995, 3.312, 21.675], [10.782, 6.812, 23.06], [2.681, 1.343, 19.883], [8.122, 8.594, 19.903], [8.36, 1.622, 19.935], [6.74, 5.27, 14.731], [9.521, 3.31, 21.481], [0.607, 6.479, 19.592], [5.388, 10.13, 19.547], [8.112, 5.062, 21.964], [10.679, 8.182, 17.158], [9.524, 10.31, 21.48], [1.426, 5.062, 23.486], [8.004, 4.918, 19.857], [9.021, 10.279, 19.272], [1.425, 1.561, 23.491], [6.682, 8.563, 23.49], [6.999, 10.311, 21.672], [5.525, 3.312, 23.062], [10.771, 9.04, 19.283], [10.276, 7.186, 15.54], [7.0, 6.813, 21.678], [5.532, 10.31, 23.062], [1.748, 10.312, 21.676], [4.275, 10.308, 21.481], [5.378, 1.751, 19.37], [9.525, 6.813, 21.478], [4.673, 3.791, 17.954], [2.868, 8.563, 21.964], [2.861, 1.562, 21.965], [9.675, 2.956, 17.089], [1.61, 7.006, 17.944], [1.751, 6.814, 21.67], [2.792, 8.441, 19.929], [10.775, 3.31, 23.064], [4.312, 6.814, 17.124], [8.117, 8.562, 21.965], [1.432, 8.56, 23.487], [9.496, 6.933, 18.408], [5.366, 5.418, 12.686], [4.014, 5.134, 14.882], [5.444, 8.881, 11.063], [7.96, 7.226, 14.809], [6.983, 0.046, 18.409], [5.933, 8.458, 13.671], [7.61, 1.139, 16.078], [10.31, 1.753, 14.765], [9.501, 0.229, 12.928], [5.874, 3.146, 15.836], [10.666, 1.229, 18.778], [9.959, 6.976, 11.578], [4.448, 9.079, 15.846], [3.364, -0.067, 14.097], [1.719, 5.899, 14.712], [2.445, 3.31, 18.764], [8.104, 3.272, 15.11], [1.39, 9.939, 17.043], [6.82, 8.94, 16.232], [3.88, 2.209, 14.631]]}, "notes_on_the_results": {"known_limit": "Where our DFT code holds a lanthanide's 4f shell in the core, it uses pslibrary's PAW files with an added f projector. That projector was set by agreement with VASP, so a repeat in VASP isn't wholly independent. "}, "run_times": ["melt and quench of 2 cells with the learned potential PET-MAD, 64 runs (164 atoms): 2,078 to 4,706 s each on 4 vCPUs (AMD EPYC, Intel Xeon).", "r²SCAN relaxation in our DFT code, 128 runs (164 atoms): 149 to 1,070 s each on 16 vCPUs (AMD EPYC, Intel Xeon).", "HSE06 single point in our DFT code, 4 runs (164 atoms): 526 to 915 s each on 16 vCPUs (AMD EPYC, Intel Xeon)."]}